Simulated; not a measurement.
{"formula": "LaPt2In5", "space_group": "Immm", "property": "plasma frequency and Fermi velocity", "method": {"name": "r²SCAN", "program": "The DFT code and BoltzTraP2 26.3.1", "known_error": "In our tests on 28 metals, its plasma frequencies missed the measured ones by 13% in the median and were mostly too high, most of all in the magnets Fe and FeSn, at 1.7 and 2.6 times the measured."}, "notes": ["BoltzTraP2 interpolated the bands from 524 irreducible k-points. The sums over the Fermi surface are at 300 K, without spin–orbit coupling. The plasma frequency is Drude's, unscreened. All electrons are taken to have one mean free path λ, which isn't calculated. Correlations that make electrons heavier are left out."], "structure": {"cell": {"a": 4.333, "b": 8.181, "c": 10.377}, "sites": [["La", "2a", 0, 0, 0], ["Pt", "4j", 0.5, 0, 0.2415], ["In", "2d", 0.5, 0, 0.5], ["In", "8l", 0, 0.1906, 0.3469]], "relaxed_in": "r²SCAN", "starting_structure": "a calculated one from the Alexandria database"}, "values": {"plasma_frequency_eV": 4.53, "rms_fermi_velocity_1e5_m_per_s": 7.65, "resistivity_times_mean_free_path_1e-16_ohm_m2": 19.2, "lowest_plasma_frequency_eV": 3.79, "highest_plasma_frequency_eV": 4.86, "resistivity_times_mean_free_path_along_best_axis_1e-16_ohm_m2": 16.5, "resistivity_times_mean_free_path_along_worst_axis_1e-16_ohm_m2": 26.4}, "ground_state": {"method": "r²SCAN", "program": "dft", "energy_above_hull_meV_per_atom": 51, "magnetic_order": "none"}, "notes_on_the_results": {"notes": ["The plasma frequency is 4.86 eV along a, 4.84 along c and 3.79 along b, with a root mean square of 4.53. On their own k-mesh, these sums have 0.31 states per eV and atom at the Fermi level.", "The resistivity times λ is 16.5 × 10⁻¹⁶ Ω m² along a, 17.4 along c and 26.4 along b, with a harmonic mean of 19.2."]}, "run_times": {"this_property": ["r²SCAN single point with band energies (8 atoms, 288 k-points, bands at 78 k-points): 14 s on 4 vCPUs (AMD EPYC).", "r²SCAN single point with band energies, 4 runs (8 atoms, 288 k-points): from 9 s (bands at 192 k-points) to 16 s (bands at 320 k-points) on 16 vCPUs (AMD EPYC), summing to 53 s.", "BoltzTraP2, band interpolation and Boltzmann transport, 3 runs (8 atoms, 5 bands): from 8 s (78 irreducible k-points) to 13 s (192 irreducible k-points) on 4 vCPUs (AMD EPYC), summing to 32 s.", "Together these used 17 vCPU-minutes."]}}